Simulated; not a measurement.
{"formula": "PdF4", "space_group": "Fdd2", "property": "point defect", "of": {"defect": "S on F's site", "site": ["F", "16b", 0.1132, 0.0895, 0.7807]}, "method": {"name": "HSE06 supercell at one k-point, with the atoms held where r²SCAN left them after a search in PBEsol, and corrected for its size", "program": "VASP 6.6.1, with our DFT code for the band gap and the permittivities, and pydefect 0.10.1 for the correction"}, "notes": ["This method has missed carriers that trap themselves on low-spin Co in its oxides, so it may miss one on Pd here, and a level near a band edge may in truth be deeper.", "Each charge's spin was chosen at a k-point that splits degenerate levels, and in PBEsol unless another came close there, so a higher one may be the true one. Only the nearest neighbours are listed, so longer bonds may be left out.", "The remaining notes are on the crystal's structure and ground state.", "In our tests on compounds of Rh, Ir, Pd, Pt or Au with oxygen or a halogen, the gap in r²SCAN was typically 30 to 50% narrower than HSE06's, which may itself be too wide."], "caution": "Some of these results are doubtful; see the notes after them.", "values": {"host_band_gap_eV": 2.98, "stable_charges": [1, 0, -1], "transition_levels": [{"charges": "+1/0", "above_valence_band_eV": 1.57, "below_conduction_band_eV": 1.41}, {"charges": "0/-1", "above_valence_band_eV": 2.72, "below_conduction_band_eV": 0.26}]}, "structure": {"cell": {"a": 9.16, "b": 9.426, "c": 5.794}, "sites": [["Pd", "8a", 0, 0, 0], ["F", "16b", 0.1132, 0.0895, 0.7807], ["F", "16b", 0.1144, 0.0915, 0.2589]], "relaxed_in": "r²SCAN", "starting_structure": "a measured one from the Crystallography Open Database"}, "ground_state": {"method": "r²SCAN", "program": "our DFT code", "energy_above_hull_meV_per_atom": 0, "magnetic_order": "none"}, "notes_on_the_results": {"notes": ["Charges from +3 to −1 were calculated, in a supercell of 80 atoms whose images lie 10.8 Å apart. There, at one mean-value k-point, away from Γ, VASP relaxed 19 defect structures with PBEsol, and then, with r²SCAN, the best at each charge that the defect held. A relaxation stops, often at its first step in the second functional, once it is predicted to gain under 4 meV more in the first or 8 meV in the second, and that gain is counted. One that runs out of steps may have up to 50 meV left. The size correction (after Kumagai and Oba) uses a static permittivity of 3.6 to 5.6 by axis. Of two sites it is on the one that is lowest at a charge of −1, by 0.91 eV in PBEsol. Its other charges were started only there, and on another site its levels may differ.", "VASP then ran HSE06 on three of the defect's structures and on the perfect cell, with the atoms held. Those are the states that were stable in r²SCAN or might become so, and the hybrid hasn't tested any other charge. The valence-band top is the perfect cell's highest level, moved by r²SCAN's step from its k-point to the true top, and the gap of 3.0 eV is HSE06's by our DFT code.", "As the Fermi level rises through the gap, the defect's charge goes from +1 to 0, then −1. (+1/0) lies 1.57 eV above the valence-band top and 1.41 eV below the conduction-band bottom. (0/−1) lies 2.72 eV above the valence-band top and 0.26 eV below the conduction-band bottom.", "Counting from the valence-band top, the study from r²SCAN's energies, in the same gap, has (+1/0) at 2.05 eV.", "At a charge of −1, with two unpaired electrons and 67% of the atoms' spin on two Pd, it has 2 F at 1.57 to 1.62 Å, where F had 1 Pd at 1.84 Å (of which 1 Pd is now 2.24 Å away), and lies 0.3 Å off the site, and 2 F atoms have moved 1.3 to 1.4 Å towards the defect's site. At a charge of 0, with one unpaired electron and 77% of the atoms' spin on one Pd, it has 2 F at 1.59 to 1.64 Å, where F had 1 Pd at 1.84 Å (of which 1 Pd is now 2.24 Å away), and lies 0.3 Å off the site, and 2 F atoms have moved 1.2 to 1.4 Å towards the defect's site. At a charge of +1, with two unpaired electrons and 81% of the atoms' spin on one Pd, it has 2 F at 1.59 Å, where F had 1 Pd at 1.84 Å (of which 1 Pd is now 2.22 Å away), and lies 0.3 Å off the site, and 2 F atoms have moved 1.1 to 1.3 Å towards the defect's site.", "At a charge of −1, HSE06 leaves a force of 1.7 eV/Å, net of any in the perfect cell, on an atom, so that state might gain up to some tenths of an eV by relaxing.", "In the study in r²SCAN, the last electron at a charge of −1 is bound hardly more deeply, if at all, than one that traps itself in the perfect crystal, which gains perhaps 0.21 eV with its self-interaction avoided. So it may belong or pass to the host, and that charge may not be stable. In such a compound of Pd, HSE06's gap may be too wide as well as too narrow, and the levels' depths err with it."], "on_the_method": {"known_error": "Only two deep acceptors' levels were checked, which were 0.06 and 0.13 eV deeper than measured."}}, "run_times": {"this_property": ["Our DFT code, r²SCAN single point (10 atoms, 72 k-points): 7 s on 4 vCPUs (AMD EPYC).", "Our DFT code, HSE06 single point with band energies (10 atoms, 5×5×5 k-mesh, bands at 3 k-points): 62 s on 16 vCPUs (AMD EPYC).", "Our DFT code, r²SCAN single point with band energies (10 atoms, 189 k-points, bands at 4 k-points): 12 s on 4 vCPUs (AMD EPYC).", "Our DFT code, r²SCAN DFPT Γ-point phonons, permittivity and Born charges with their ground state (10 atoms, 6×6×6 k-mesh, further k-points of its own for the field's response): 29 s on 16 vCPUs (AMD EPYC).", "pydefect, finite-size charge corrections, 21 runs: 2 to 3 s each on 4 vCPUs, summing to 43 s.", "Its runs, timed or not, include those on the perfect crystal, and the semilocal search for the defect's structures."]}}